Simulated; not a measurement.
{"formula": "Zn2HfO4", "space_group": "C2/m", "property": "surface energy and band edges", "of": {"face": "(2 0 -1)", "termination": "O, with Zn at 0.18 Å beneath it as cut"}, "method": {"name": "r²SCAN on a slab, with HSE06 for the band edges that are marked so", "program": "dft", "known_error": "In our tests on ten faces, ionisation energies were on average 0.4 eV off in HSE06 and 0.8 in r²SCAN, and up to 1.1 and 1.7 too low (MgO), and seven faces' affinities 0.3 and 0.4 eV off on average, and up to 0.9 and 1.2; the surface energy is untested."}, "notes": ["The cut breaks 9.7 Zn–O (1.89 Å) bonds per nm², for the two new faces together.", "The slab is bare and stoichiometric. A learned potential (PET-OMat) chose its cut and starting positions, from which r²SCAN relaxed it, with its middle held. A reconstruction may have been missed.", "The values leave out spin–orbit coupling.", "The remaining notes are on the crystal's structure and ground state.", "The gap in r²SCAN is typically 20 to 30% too narrow, by our tests."], "values": {"surface_energy_J_per_m2": 1.17, "ionisation_energy_eV": 7.29, "electron_affinity_eV": 3.97, "ionisation_energy_hse06_eV": 8.2, "electron_affinity_hse06_eV": 3.64, "gap_at_face_eV": 3.32, "tensile_surface_stress_averaged_over_directions_N_per_m": -1.0, "outer_atoms_move_out_from_slab_middle_A": {"O": 0.13}}, "structure": {"cell": {"a": 11.036, "b": 3.248, "c": 5.208, "beta": 107.43}, "sites": [["Zn", "4i", 0.3345, 0, 0.4068], ["Hf", "2a", 0, 0, 0], ["O", "4i", 0.1448, 0, 0.3671], ["O", "4i", 0.4151, 0, 0.1344]], "relaxed_in": "r²SCAN", "starting_structure": "a calculated one from the Alexandria database", "slab": {"atoms": 42, "thickness_A": 25.9, "surface_cell": {"a": 3.25, "b": 6.56, "gamma": 75.7}}}, "ground_state": {"method": "r²SCAN", "program": "dft", "energy_above_hull_meV_per_atom": 68, "magnetic_order": "none"}, "notes_on_the_results": {"notes": ["Relaxing forms new Zn–O bonds of 2.08 Å in place of severed ones."]}, "run_times": {"this_property": ["The learned potential PET-OMat, first guess at the structure, which DFT may not use (7 atoms): 10 s on 4 vCPUs (AMD EPYC).", "The learned potential PET-OMat, screening and relaxations of candidate slabs, 3 runs (at most 128 atoms): from 65 s (1 face) to 2.2 min (14 faces) on 16 vCPUs, summing to 5.3 min.", "r²SCAN relaxation in a fixed cell (21 atoms, 20 k-points, cell with vacuum, 5 steps): 22 s on 4 vCPUs (AMD EPYC).", "r²SCAN single point, 2 runs: 3 s (7 atoms, 140 k-points) and 15 s (21 atoms, 28 k-points, cell with vacuum) on 4 vCPUs.", "r²SCAN relaxation in a fixed cell, 7 runs (cell with vacuum): from 15 s (28 atoms, 20 k-points, 4 steps) to 44 s (84 atoms, 5 k-points, 9 steps) on 16 vCPUs, summing to 2.8 min.", "r²SCAN single point, 10 runs: from 9 s (7 atoms, 168 k-points) to 42 s (28 atoms, 28 k-points, cell with vacuum) on 4 vCPUs (AMD EPYC), summing to 4.0 min.", "r²SCAN single point, 4 runs (cell with vacuum): from 24 s (42 atoms, 21 k-points) to 45 s (84 atoms, 14 k-points) on 16 vCPUs (AMD EPYC), summing to 2.1 min.", "r²SCAN single point with band energies, 4 runs (cell with vacuum): from 23 s (28 atoms, 28 k-points, bands at 37 k-points) to 4.4 min (84 atoms, 14 k-points, bands at 23 k-points) on 16 vCPUs, summing to 6.2 min.", "r²SCAN single point with band energies, 2 runs (7 atoms, bands at 1 k-point): 6 s (72 k-points) and 6 s (80 k-points) on 4 vCPUs (AMD EPYC).", "HSE06 single point with band energies (7 atoms, 72 k-points, bands at 2 k-points): 46 s on 16 vCPUs (Intel Xeon).", "HSE06 single point, 4 runs (cell with vacuum): from 23 s (21 atoms, 12 k-points) to 2.0 min (56 atoms, 4 k-points) on 16 vCPUs, summing to 3.6 min.", "Together these used 5.9 vCPU-hours.", "These runs were for 4 cuts of its faces together."]}}